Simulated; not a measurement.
{"formula": "RhSn2", "space_group": "I4/mcm", "property": "relaxed structure and ground state", "method": {"name": "r²SCAN+rVV10", "program": "dft", "spin_orbit_shift_from": {"band gap": "r²SCAN+rVV10+SOC", "formation energy": "r²SCAN+rVV10+SOC"}, "in_general": "The crystal is relaxed with density functional theory in a plane-wave PAW code, using r²SCAN+rVV10, with spin. That is r²SCAN, a meta-GGA functional, with the nonlocal rVV10 term for dispersion forces. DFT starts from a learned potential's guess (PET-MAD or PET-OMat) where that lies near the starting structure, and from the starting structure too where the guess goes far. A few collinear magnetic orders are tried wherever a moment survives, and the relaxation keeps the starting symmetry unless such an order lowers it. All this is at 0 K, for perfectly ordered crystals, without zero-point energy, spin–orbit coupling or a Hubbard U."}, "structure": {"cell": {"a": 6.411, "c": 5.682}, "sites": [["Rh", "4a", 0, 0, 0.25], ["Sn", "8h", 0.162, 0.662, 0]], "relaxed_in": "r²SCAN+rVV10", "starting_structure": "a measured one from the Crystallography Open Database", "before_relaxation": {"space_group": "I4/mcm", "cell": {"a": 6.41, "c": 5.656}, "sites": [["Rh", "4a", 0, 0, 0.25], ["Sn", "8h", 0.1605, 0.6605, 0]]}}, "values": {"volume_Å3_per_atom": 19.46, "density_g_per_cm3": 9.68, "formation_energy_eV_per_atom": -0.403, "cohesive_energy_eV_per_atom": 4.65, "band_gap_eV": 0.0, "formation_energy_with_spin_orbit_eV_per_atom": -0.397, "band_gap_with_spin_orbit_eV": 0.0, "magnetic_order": "none"}, "measured": ["Measured at an unlisted temperature: a = 6.410 Å and c = 5.656 Å (Havinga et al., Journal of the Less-Common Metals 27, 169, 1972; COD 1523795). The relaxed volume is 0.5% larger. In the measured cell, the relaxed fractional coordinates put every atom within 0.02 Å of its measured place."], "notes_on_the_results": {"notes": ["Relaxed RhSn₂: space group I4/mcm, 6 atoms in the primitive cell, 19.46 Å³ per atom, 9.68 g/cm³", "Neighbours: Rh has 8 Sn at 2.79 Å and 2 Rh at 2.84 Å. Sn has 4 Rh at 2.79 Å and 11 Sn at 2.94 to 3.52 Å.", "Formation energy: −0.403 eV per atom, from fcc Rh (space group Fm-3m) and grey Sn (space group Fd-3m).", "Magnetism: no moments. No lower state came from starting with parallel spins.", "Band gap (r²SCAN+rVV10): none, so it is a metal. The density of states at the Fermi level, averaged over about 0.1 eV, is 0.39 per eV per atom.", "In r²SCAN+rVV10 it is a metal with spin–orbit coupling and without it. The coupling hardly changes the density of states at the Fermi level, though the value then rounds to 0.38.", "In r²SCAN+rVV10 the coupling raises the formation energy by 0.006 eV per atom, to −0.397."]}, "run_times": {"this_calculation": ["r²SCAN+rVV10 single point, 5 runs (6 atoms): from 5 s (256 k-points, light settings) to 12 s (256 k-points, spin-polarised, light settings) on 4 vCPUs, summing to 37 s.", "r²SCAN+rVV10 relaxation (6 atoms, 7×7×7 k-mesh, 5 steps): 10 s on 4 vCPUs (AMD EPYC).", "r²SCAN+rVV10 relaxation (6 atoms, 9×9×9 k-mesh, 4 steps): 13 s on 16 vCPUs (Intel Xeon).", "r²SCAN+rVV10 single point with band energies (6 atoms, 360 k-points, bands at 163 k-points): 14 s on 4 vCPUs (AMD EPYC).", "r²SCAN+rVV10 single point with density of states (6 atoms, 192 k-points, 1,536-point k-mesh for the density of states): 15 s on 4 vCPUs (Intel Xeon).", "r²SCAN+rVV10+SOC single point with density of states (6 atoms, 192 k-points, 1,536-point k-mesh for the density of states): 17 s on 16 vCPUs (Intel Xeon).", "Together these used 13 vCPU-minutes."]}}